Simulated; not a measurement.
{"formula": "Mg3Rh2ZnIn3", "space_group": "P-62m", "property": "relaxed structure and formation energy", "method": {"name": "r²SCAN", "program": "dft", "known_error": "On alloys and other crystals with few anions or none in our tests, it missed measured formation enthalpies by 0.05 eV per atom and volumes by 1.5% on average. Its competing phases and elements may have used any of our builds. Put on one zero, their energies agreed within 0.13 meV per atom in nine of ten, but about one magnetic run in fifty ended in another state."}, "notes": ["A learned potential took the relaxation's first steps, and DFT finished it. No distortion of lower symmetry was looked for, except any that an order of spins or orbitals brings, so the crystal may be unstable against one.", "The hull is built from a list of measured and predicted phases of these elements, in the same method. Most of those were relaxed by a learned potential and then loosely by DFT, which in a few left the potential's cell as it was.", "In our tests the cohesive energies of 22 transition metals missed by 0.4 eV per atom on average, and a compound carries its elements' errors in proportion.", "The states at the Fermi level are averaged over about 0.1 eV.", "Our list of phases has no other structure of this formula, so none was compared."], "structure": {"cell": {"a": 7.723, "c": 3.19}, "sites": [["Mg", "3f", 0.384, 0, 0], ["Rh", "2d", "1/3", "2/3", 0.5], ["Zn", "1a", 0, 0, 0], ["In", "3g", 0.7024, 0, 0.5]], "relaxed_in": "r²SCAN", "before_relaxation": {"source": "a calculated one from the Alexandria database", "space_group": "P-62m", "cell": {"a": 7.818, "c": 3.195}, "sites": [["Mg", "3f", 0.3837, 0, 0], ["Rh", "2d", "1/3", "2/3", 0.5], ["Zn", "1a", 0, 0, 0], ["In", "3g", 0.7006, 0, 0.5]]}}, "values": {"formation_energy_eV_per_atom": -0.299, "energy_above_hull_meV_per_atom": 110, "cohesive_energy_eV_per_atom": 3.04, "band_gap_eV": 0.0, "states_at_fermi_level_per_eV_per_atom": 0.45, "unenhanced_sommerfeld_coefficient_mJ_per_K2_per_mol_of_atoms": 1.05, "density_g_per_cm3": 6.94, "volume_Å3_per_atom": 18.31, "magnetic_order": "none", "dimensions_of_bonding": 3, "is_polar": false, "nearest_neighbours_Å": {"Rh–In": 2.72, "Zn–In": 2.8, "Mg–Rh": 2.88}, "neighbours": {"Mg": "4 Rh at 2.88 Å, 6 In (2 at 2.93 and 4 at 3.13 Å), 1 Zn at 2.97 Å and 2 Mg at 3.19 Å", "Rh": "3 In at 2.72 Å, 6 Mg at 2.88 Å and 2 Rh at 3.19 Å", "Zn": "6 In at 2.80 Å, 3 Mg at 2.97 Å and 2 Zn at 3.19 Å", "In": "2 Rh at 2.72 Å, 2 Zn at 2.80 Å, 6 Mg (2 at 2.93 and 4 at 3.13 Å) and 2 In at 3.19 Å [anticuboctahedron]"}, "lowest_mixture_of_other_formulas": [{"formula": "Mg2RhIn3", "space_group": "Pmma", "share_of_atoms": 0.444, "formation_energy_eV_per_atom": -0.337, "structure_is_by_analogy": true}, {"formula": "MgRhIn", "space_group": "P4_2/mmc", "share_of_atoms": 0.333, "formation_energy_eV_per_atom": -0.513, "structure_is_from": "Alexandria"}, {"formula": "Mg2RhZn3", "space_group": "R-3m", "share_of_atoms": 0.222, "formation_energy_eV_per_atom": -0.399, "structure_is_from": "Alexandria"}], "energy_above_that_mixture_meV_per_atom": 110}, "notes_on_the_results": {"notes": ["The formation energy is relative to hcp Mg, fcc Rh, hcp Zn and tetragonal In.", "No lower state came from starting with parallel or opposed spins."]}, "run_times": {"relaxation_and_ground_state": ["The learned potential PET-MAD, first guess at the structure, which DFT may not use (9 atoms): 9 s on 4 vCPUs (Intel Xeon).", "r²SCAN single point, 11 runs: from 9 s (9 atoms, 275 k-points, light settings) to 34 s (18 atoms, 150 k-points, spin-polarised, light settings) on 4 vCPUs (Intel Xeon), summing to 3.7 min.", "r²SCAN single point (18 atoms, 198 k-points, spin-polarised, light settings): 23 s on 16 vCPUs (Intel Xeon).", "r²SCAN relaxation (9 atoms, 300 k-points, 6 steps): 29 s on 4 vCPUs (Intel Xeon).", "r²SCAN relaxation (9 atoms, 784 k-points, 5 steps): 20 s on 16 vCPUs (Intel Xeon).", "r²SCAN single point with band energies (9 atoms, 300 k-points, bands at 152 k-points): 11 s on 16 vCPUs (AMD EPYC).", "Together these used 32 vCPU-minutes."]}}